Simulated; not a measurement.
{"formula": "Cu4In3AlSe8", "space_group": "P1", "property": "dielectric response", "method": {"name": "r²SCAN perturbation theory, at 0 K", "program": "dft", "known_error": "In our tests against measurements, in r²SCAN, electronic permittivities over 5, in transition metals' compounds, were typically 16% too high (12 crystals), and static ones under 20 in those compounds were 13% off (10, mostly measured at room temperature)."}, "notes": ["In our tests on crystals that have gaps under 1.5 eV and no Pb or Bi, the electronic permittivity was up to 40% off.", "Our six compounds of Cu had electronic permittivities 15 to 38% too high.", "The indices and the reflectance, at normal incidence, hold well below the gap and above the vibrations, and the polarisability is by Clausius and Mossotti's relation. A single permittivity is a mean over directions, and the single index and the reflectance follow from the mean electronic permittivity. The principal indices are listed lowest first, and the birefringence is their spread.", "Tensors have x along a and y in the plane of a and b, and a Born tensor is that of the atom at its site's listed position, with a row for each direction of the field. An element's sites are numbered in the structure's order.", "The listed frequencies are harmonic, at Γ and transverse, with each degenerate set given once. Stability away from Γ wasn't calculated.", "The static permittivity is for a cell that keeps its shape, so it leaves out any part from a piezoelectric strain.", "The remaining notes are on the crystal's structure and ground state.", "r²SCAN puts Cu's and Ag's filled d levels too high, so such a compound's gap is typically 0.6 to 1.1 eV too narrow, and can close."], "caution": "Some of these results are doubtful; see the notes after them.", "structure": {"cell": {"a": 5.749, "b": 7.049, "c": 10.761, "alpha": 90.12, "beta": 74.51, "gamma": 65.94}, "sites": [["Cu", "1a", 0, 0, 0], ["Cu", "1a", 0.1216, 0.1317, 0.6359], ["Cu", "1a", 0.4911, 0.5154, 0.5113], ["Cu", "1a", 0.6203, 0.6337, 0.1257], ["In", "1a", 0.2436, 0.2579, 0.2559], ["In", "1a", 0.3764, 0.3822, 0.8757], ["In", "1a", 0.8658, 0.8826, 0.3855], ["Al", "1a", 0.7485, 0.7571, 0.7556], ["Se", "1a", 0.0646, 0.8212, 0.5824], ["Se", "1a", 0.192, 0.929, 0.1792], ["Se", "1a", 0.3131, 0.0494, 0.815], ["Se", "1a", 0.4141, 0.2142, 0.461], ["Se", "1a", 0.5906, 0.3169, 0.0656], ["Se", "1a", 0.7085, 0.4501, 0.6821], ["Se", "1a", 0.7719, 0.5723, 0.317], ["Se", "1a", 0.912, 0.7076, 0.9435]], "relaxed_in": "r²SCAN", "starting_structure": "a calculated one from the Materials Project"}, "values": {"static_permittivity": 12.8, "electronic_permittivity": 10.1, "ionic_permittivity": 2.69, "refractive_index": 3.17, "principal_refractive_indices": [3.17, 3.174, 3.178], "birefringence": 0.009, "reflectance_below_the_gap": 0.271, "electronic_polarisability_Å3_per_formula_unit": 68.3, "static_permittivity_tensor": [[12.6, 0, 0], [0, 13.1, -0.3], [0, -0.3, 12.7]], "electronic_permittivity_tensor": [[10.1, 0, 0], [0, 10.1, 0], [0, 0, 10.1]], "born_charges_e": [{"site": "Cu1", "mean": 1.02, "tensor": [[1.03, 0.15, 0.15], [-0.09, 0.99, -0.03], [-0.18, 0.01, 1.05]]}, {"site": "Cu2", "mean": 1.04, "tensor": [[1.02, -0.07, -0.08], [0.03, 1.11, -0.07], [0.15, -0.07, 0.98]]}, {"site": "Cu3", "mean": 1.01, "tensor": [[1.02, -0.02, 0.13], [-0.06, 1.01, 0.04], [-0.09, 0.01, 0.99]]}, {"site": "Cu4", "mean": 1.01, "tensor": [[0.94, -0.06, -0.17], [0.09, 1.08, -0.04], [0.1, -0.05, 1.02]]}, {"site": "In1", "mean": 2.77, "tensor": [[2.76, 0.13, 0.23], [-0.12, 2.87, -0.11], [-0.25, -0.04, 2.69]]}, {"site": "In2", "mean": 2.91, "tensor": [[2.81, 0.04, 0], [-0.05, 2.98, -0.08], [0.14, -0.11, 2.94]]}, {"site": "In3", "mean": 2.82, "tensor": [[2.75, -0.18, -0.29], [0.19, 2.98, -0.12], [0.14, -0.08, 2.74]]}, {"site": "Al", "mean": 2.52, "tensor": [[2.42, 0.2, 0.44], [-0.22, 2.62, -0.03], [-0.41, -0.13, 2.54]]}, {"site": "Se1", "mean": -1.92, "tensor": [[-1.72, -0.01, -0.04], [-0.04, -1.48, 0.37], [0.27, 0.44, -2.57]]}, {"site": "Se2", "mean": -1.84, "tensor": [[-2.04, -0.61, 0.4], [-0.59, -1.9, 0.14], [0.28, 0.13, -1.59]]}, {"site": "Se3", "mean": -1.95, "tensor": [[-1.73, 0.03, -0.08], [0.28, -2.58, -0.35], [0.05, -0.49, -1.54]]}, {"site": "Se4", "mean": -1.84, "tensor": [[-1.99, 0.68, -0.31], [0.63, -1.91, 0.14], [-0.31, 0.12, -1.62]]}, {"site": "Se5", "mean": -1.85, "tensor": [[-1.55, -0.06, -0.01], [-0.06, -1.4, 0.34], [-0.02, 0.41, -2.6]]}, {"site": "Se6", "mean": -1.94, "tensor": [[-2.07, -0.75, 0.11], [-0.55, -2.03, -0.02], [0.37, 0.16, -1.73]]}, {"site": "Se7", "mean": -1.84, "tensor": [[-1.56, -0.01, 0.01], [-0.02, -2.52, -0.46], [-0.01, -0.45, -1.42]]}, {"site": "Se8", "mean": -1.93, "tensor": [[-2.09, 0.55, -0.5], [0.57, -1.81, 0.29], [-0.22, 0.14, -1.88]]}], "infrared_active_frequencies_cm-1": [50, 51, 58, 59, 59, 61, 63, 65, 70, 75, 77, 84, 88, 90, 112, 115, 135, 138, 142, 145, 159, 169, 172, 174, 175, 177, 179, 181, 182, 184, 185, 186, 195, 202, 205, 205, 205, 211, 212, 214, 218, 219, 331, 342, 346], "permittivity_that_each_adds": [0.0, 0.0, 0.0, 0.0, 0.0, 0.0, 0.0, 0.03, 0.05, 0.0, 0.0, 0.02, 0.03, 0.01, 0.01, 0.02, 0.02, 0.02, 0.08, 0.1, 0.1, 0.01, 0.01, 0.05, 0.01, 0.05, 0.37, 0.14, 0.15, 0.01, 0.04, 0.05, 0.0, 0.03, 0.27, 0.21, 0.15, 0.04, 0.04, 0.12, 0.01, 0.02, 0.14, 0.12, 0.12], "other_optical_frequencies_cm-1": [], "highest_polar_longitudinal_frequency_cm-1": 352}, "ground_state": {"method": "r²SCAN", "program": "dft", "energy_above_hull_meV_per_atom": 3, "magnetic_order": "none"}, "notes_on_the_results": {"notes": ["The k-mesh may be coarse for the vibrations. It wasn't refined further, since a small error in their forces would change the static permittivity by under 4%.", "The least direct gap is only 0.32 eV in r²SCAN, whose gaps are usually too narrow, so the electronic permittivity and the figures that grow with it may be too large. In our tests r²SCAN's ε∞ was 7% above measurement in GaAs, but 29% in Cu₂O, whose band edge has d states.", "Of the 2.69 that the ions add to the mean permittivity, 0.37 comes from the vibration at 179 cm⁻¹ (kinetic energy 61% Se and 33% Cu) and 0.27 from that at 205 cm⁻¹ (65% Se and 33% In). The polar vibrations' mean frequency, weighted by what each adds and taken over inverse squares, is 172 cm⁻¹. That leaves out those under 70 cm⁻¹, which together add only 0.05.", "The lowest optical vibration's kinetic energy is 42% In, 39% Se and 18% Cu, and the highest one's 82% Al and 17% Se."]}, "run_times": {"this_property": ["r²SCAN DFPT Γ-point phonons, permittivity and Born charges with their ground state (16 atoms, 120 k-points, further k-points of its own for the field's response): 12 min on 16 vCPUs (AMD EPYC)."]}}